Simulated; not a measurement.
{"formula": "YbCuPb", "space_group": "P6_3/mmc", "property": "Bader charges", "method": {"name": "r²SCAN, with Bader's analysis of the density", "program": "our DFT code", "known_error": "In our tests on over 100 crystals, our DFT code's and VASP's mean charges of an element differed by 0.01 e in the median, and by about 0.3 e at most, in perchlorates, where our DFT code's match a calculation with all the electrons."}, "notes": ["A Bader charge is not an oxidation state: in a salt it's usually smaller, and in an alloy it also counts how the atoms share the space.", "Our own script averages the atoms' charges, and gives any maximum of the density on a bond between two like atoms of a non-metal or metalloid to those atoms.", "Electrons between the atoms, as in an electride, count as an atom's unless the density has a maximum there.", "The values leave out spin–orbit coupling.", "The remaining notes are on the crystal's structure and ground state.", "A real form can lie above another if it is made at high pressure or temperature. DFT can also misrank two forms, as r²SCAN puts rutile above anatase, and hcp Co above bcc.", "r²SCAN binds trivalent Yb too weakly, by about 0.6 eV for each Yb atom beyond its usual error, and divalent YbCl₂ by 0.4, in our tests against measurement. It also puts Yb's filled 4f levels too high, which narrows the gap of a compound of divalent Yb or closes it."], "caution": "The crystal's structure or ground state is in some doubt; see the notes after the results.", "values": {"mean_charges_e": {"Yb": 1.38, "Cu": -0.45, "Pb": -0.93}, "mean_basin_volumes_Å3": {"Yb": 17.2, "Cu": 19.1, "Pb": 31.2}}, "structure": {"cell": {"a": 4.621, "c": 7.306}, "sites": [["Yb", "2a", 0, 0, 0], ["Cu", "2c", "1/3", "2/3", 0.25], ["Pb", "2d", "1/3", "2/3", 0.75]], "relaxed_in": "r²SCAN", "starting_structure": "a calculated one from the Materials Project"}, "ground_state": {"method": "r²SCAN", "program": "our DFT code", "energy_above_hull_meV_per_atom": 51, "magnetic_order": "none"}, "notes_on_the_results": {"notes": ["The remaining notes are on the crystal's structure and ground state.", "Another structure of this formula, one built by analogy with a form of LuCuPb, in space group P6_3mc, lies 10 meV per atom below the crystal.", "Spin–orbit coupling takes the ground state's density of states at the Fermi level from 0.80 to 1.82 per eV per atom. So large a change may come from a sharp peak, and is then unreliable."]}, "run_times": {"this_property": ["Our DFT code, r²SCAN single point with Bader charges (6 atoms, 847 k-points): 30 s on 4 vCPUs (AMD EPYC)."]}}